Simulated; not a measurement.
{"formula": "In5P3Te3", "space_group": "Pmm2", "property": "orbital make-up of the electronic states", "method": {"name": "r²SCAN+rVV10, with Löwdin's projections of the states", "program": "our DFT code", "known_error": "In our tests on 61 crystals, our DFT code and VASP agreed within 0.05 eV on a centre and 1 point on a share nine times in ten, but another choice of orbitals often changes a share by 10 to 60% of itself, and typically moves a centre by 0.1 eV, or by 0.3 for an early metal's d and 0.7 for a metal's p."}, "notes": ["Our DFT code projects the states on free atoms' orbitals, made orthogonal by Löwdin's method, and our own script averages over energy, so counts and shares are approximate.", "A shell's centre is the mean energy of the middle 80% of its filled states, over all its element's atoms, and its marks are the means around their 10% and 90% points. Its count includes its share of the bonds, so a formally empty shell has one too.", "Energies are from the Fermi level, and states are counted down to −17 eV. A shell may have gaps between its marks, so its centre is a mean and needn't be a level. Weight in a distant band can pull a mark far out, and the centre too.", "Densities of states are of both spins, and are converged to about 5%, except beside narrow peaks and in dips. Those at the Fermi level are averaged over about 0.1 eV, so beside a steep edge they take in its tail.", "The rest of the states lies in shells that aren't named, such as most elements' outer s, or in no orbital, as between the atoms.", "These states are calculated without spin–orbit coupling, which would split In 5p and Te 5p."], "caution": "The crystal's structure or ground state is in some doubt; see the notes after the results.", "structure": {"cell": {"a": 4.247, "b": 12.805, "c": 6.04}, "sites": [["In", "1a", 0, 0, 0], ["In", "2g", 0, 0.3297, 0.0368], ["In", "2h", 0.5, 0.1566, 0.4989], ["P", "1c", 0.5, 0, 0.7594], ["P", "2g", 0, 0.159, 0.2578], ["Te", "1b", 0, 0.5, 0.3113], ["Te", "2h", 0.5, 0.3465, 0.7314]], "relaxed_in": "r²SCAN+rVV10", "starting_structure": "a calculated one, made by putting other elements into a structure from the Materials Project or the Crystallography Open Database and relaxing it with the learned potential PET-OMat"}, "values": {"filled_shells": {"In 5s": {"electrons_per_atom": 1.1, "centre_eV": -7.01, "lower_mark_eV": -11.9, "upper_mark_eV": -4.3}, "In 5p": {"electrons_per_atom": 1.7, "centre_eV": null, "lower_mark_eV": null, "upper_mark_eV": -2.2}, "P 3p": {"electrons_per_atom": 3.8, "centre_eV": -3.82, "lower_mark_eV": -6.7, "upper_mark_eV": -2.1}, "Te 5s": {"electrons_per_atom": 1.7, "centre_eV": -11.45, "lower_mark_eV": -12.6, "upper_mark_eV": -7.1}, "Te 5p": {"electrons_per_atom": 4.3, "centre_eV": -2.97, "lower_mark_eV": -5.8, "upper_mark_eV": -1.2}}, "states_at_the_fermi_level_per_eV_per_atom": 0.005, "mean_states_per_eV_per_atom_in_ranges_from_the_fermi_level": {"−1.5 to 0 eV": 0.14, "−0.3 to 0 eV": 0.038, "0 to 0.3 eV": 0.002, "0 to 1.5 eV": 0.26}, "shares_at_the_fermi_level_percent": {"Te 5p": 92, "In 5s": 3, "In 5p": 1, "P 3p": 1, "Te 5s": 1, "the rest": 3}, "states_at_the_fermi_level_per_eV_per_atom_of_its_element": {"In 5s": 0.0, "In 5p": 0.0, "P 3p": 0.0, "Te 5s": 0.0, "Te 5p": 0.017}}, "ground_state": {"method": "r²SCAN+rVV10", "program": "our DFT code", "energy_above_hull_meV_per_atom": 17, "magnetic_order": "none"}, "notes_on_the_results": {"notes": ["Part of In 5p lies far down, among the s bands, which pull its lower mark down to −11.7 eV, and can pull its centre too, which comes out at −5.31 eV, so neither is given as a value.", "Within 1.5 eV of the Fermi level the density of states, per eV and atom and averaged over about 0.1 eV, is highest (0.81) at the upper end of that range. Within 1.5 eV of the Fermi level it is lowest (0.002) at +0.10 eV.", "The remaining notes are on the crystal's structure and ground state.", "The ground state's bands, in r²SCAN+rVV10, touch or overlap only slightly, and that functional can close a real gap."]}, "run_times": {"this_property": ["Our DFT code, r²SCAN+rVV10 single point with density of states (11 atoms, 162 k-points, 880-point k-mesh for the density of states): 56 s on 16 vCPUs (AMD EPYC)."]}}